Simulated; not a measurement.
{"formula": "Y4Rh2Ga", "space_group": "R-3m", "property": "electric field gradients and quadrupole couplings", "method": {"name": "r²SCAN", "program": "dft", "known_error": "In our tests on 74 crystals, 83 quadrupole couplings of various elements lay typically 10% from the measured ones, and within 25% four times in five, though small ones can be far off."}, "notes": ["The gradients are for atoms at rest. Vzz is the tensor's principal value of largest size. A coupling is the size of eQVzz/h, for the isotope's tabulated quadrupole moment Q (Stone, IAEA, INDC(NDS)-0833, 2021). A site's number counts its element's sites in the structure's order."], "caution": "Some of these results are doubtful; see the notes after them.", "values": {"sites": {"Y1": {"Vzz_1e21_V_per_m2": -5.71, "asymmetry": 0.0}, "Y2": {"Vzz_1e21_V_per_m2": 4.9, "asymmetry": 0.0}, "Rh": {"Vzz_1e21_V_per_m2": -0.43, "asymmetry": 0.0}, "Ga": {"Vzz_1e21_V_per_m2": -0.41, "asymmetry": 0.0, "Vzz_axis": "along c (towards a neighbouring Y)", "isotope": "69Ga", "quadrupole_coupling_size_MHz": 1.68, "highest_NQR_line_MHz": 0.841}}}, "structure": {"cell": {"a": 4.882, "c": 23.723}, "sites": [["Y", "6c", 0, 0, 0.1282], ["Y", "6c", 0, 0, 0.3798], ["Rh", "6c", 0, 0, 0.2516], ["Ga", "3a", 0, 0, 0]], "relaxed_in": "r²SCAN", "starting_structure": "a calculated one from the Alexandria database"}, "ground_state": {"method": "r²SCAN", "program": "dft", "energy_above_hull_meV_per_atom": 85, "magnetic_order": "none"}, "notes_on_the_results": {"notes": ["By Löwdin's projections, Ga's p orbital along the axis of Vzz holds 0.88 electrons, and the two across it 0.87 each on average. These counts move charge from anions to cations, so they compare only between sites with like neighbours, and to about 0.03 electron. In our tests an imbalance of under 0.2 electron followed the gradient poorly.", "At Y1, Y2 and Rh, a coarser mesh of k-points may change the gradient by up to a quarter, or by 0.04 × 10²¹ V/m² where it is small."]}, "run_times": {"this_property": ["r²SCAN single point with electric field gradients (7 atoms, 2,916 k-points): 21 s on 16 vCPUs (Intel Xeon).", "r²SCAN single point with electric field gradients (7 atoms, 1,323 k-points): 32 s on 4 vCPUs (Intel Xeon).", "r²SCAN single point (7 atoms, 500 k-points): 23 s on 4 vCPUs (Intel Xeon).", "Together these used 9.3 vCPU-minutes."]}}